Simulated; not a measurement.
{"title": "HCl splitting its H–Cl bond, from starts over AlF₃ and O, on fluorinated α-Al₂O₃(1-102), with 8.2 terminal F and 8.2 bridging F per nm²", "sort": "a cation's further halogenation", "process": "chemical etching, by neutral molecules or atoms in a vacuum, with no ions, light or solvent", "equation": "*AlF₃ + HCl(g) → *AlF₃–Cl + H (on 1 O)", "notation": "A star marks an atom that is bound to the rest of the solid, a dot a dangling bond, and (g) one molecule or atom in the gas. A cation is written with every halogen that touches it, shared ones included, and without its other anions, so that isn't its valence.", "surface": "fluorinated α-Al₂O₃(1-102), with 8.2 terminal F and 8.2 bridging F per nm².", "molecules": ["HCl, hydrogen chloride"], "series": [{"series": "A molecule parts over two of the surface's atoms (the proton's relay: none; the surface: fluorinated α-Al₂O₃(1-102), with 8.2 terminal F and 8.2 bridging F per nm²; the site: 1; the cation's halogens: F₃; the atoms to which its halves are drawn: Al and O)", "what_changes": "the etchant", "here": "HCl"}, {"series": "A molecule parts over two of the surface's atoms (the etchant: HCl; the proton's relay: none; the cation's halogens: F₃; the atoms to which its halves are drawn: a cation and O)", "what_changes": "the surface and its site", "here": "fluorinated α-Al₂O₃(1-102), with 8.2 terminal F and 8.2 bridging F per nm²; site 1, Al and O"}], "method": {"slab": "The slab was cut from the bulk crystal, with 3 layers of five planes, of which the lowest is held. Some of the top layer's O were each exchanged for two F, at places that were sought with the learned potential PET-MAD and ranked in r²SCAN+rVV10. Its back has the same ending, which is held too. For this record DFT relaxed all but the 60 held atoms of the slab's 170 (Al₆₀O₇₀F₄₀), in a periodic cell of 10.80 by 11.29 Å at 87° (1.22 nm²) that is 27.5 Å high. The cell's sides and the held atoms' places were set beforehand, with our DFT code, another plane-wave PAW code.", "dft": "Plane-wave PAW DFT in VASP 6.6.1, with a cutoff of 500 eV, the Γ point alone, Gaussian smearing of 0.01 eV and a dipole correction. Each gas is one molecule in a box, at the same cutoff. The PAW datasets are VASP's Al, Cl_h, F_GW_new, H_GW and O_GW_new, whose projectors are applied in real space on slabs. Structures were converged on r²SCAN+rVV10's own forces, to 0.03 eV/Å unless a doubt says otherwise, by our optimiser, in which a learned potential only chooses the next point. Each energy is then a single point from a fresh start, with its total moment held at a whole number. Where a closed shell on a slab had orbitals that polarise easily, or a narrow gap, a start with opposed moments was tried too, and a triplet if that won, if the gap was narrow or, in r²SCAN+rVV10, if one atom had filled and empty levels close together. A molecule with a small gap was tried at other total moments. Other methods began from r²SCAN+rVV10's moments, and on a slab kept an open shell's total. The lowest state is given, and that search can miss a lower one. The values in HSE06-D3(BJ), rev-vdW-DF2 and RPBE are such single points on r²SCAN+rVV10's structures, and not those methods' own minima or saddles. RPBE has no dispersion term, so can put a state that dispersion binds, as it does a large adsorbed molecule, far too high. Short launches in RPBE start each run, seed its spins, and print the charges of r²SCAN+rVV10's orbitals, which they then hold still. Their energies and forces, of which VASP can warn, aren't used. HSE06's exact exchange is on VASP's coarser grid (PRECFOCK = Fast), which by an estimate puts about 1% of such cases off by 0.02 to 0.05 eV, or over 10% of a small value.", "search": "Paths were searched with the potential PET-MAD (PET-MAD-S 1.6, learned from r²SCAN without spin), with D3(BJ) added. From 3 choices of reacting atoms it relaxed 98 poses with the bonds half made, tried to climb from 5 of them to saddles, and drove the bonds from 26 other starts, and found 17 paths, repeats included. 2 of the lowest paths were then tried in DFT. The record gives one that runs downhill from the gas if there is one, and otherwise the lowest, preferring those without side reactions. Each saddle has a negative curvature in DFT, and was followed down on both sides. A lower path, or another reaction altogether, may exist. Any barrier between the gas and the path's start wasn't searched for in DFT. Beside those counts, a second search from 25 new starts, with another learned potential, offered DFT one further path.", "zero_point_terms": "They are harmonic, from the vibrations of 12 atoms at and around the reacting bonds, with all the others held. DFT's are from central differences of 0.03 Å, which soften the turning of an X–H, so that a free H₂'s or HF's reads up to about 200i cm⁻¹. "}, "known_errors": ["This sort of step hasn't been checked against measurements. Where 17 saddles from the same search were set against experiments, mostly for small molecules on silicon and metals, r²SCAN+rVV10's energy from the gas was off by 0.38 eV on average (70% of their mean size), and too low in 16. These checks, and any counts of repeated searches, are from calculations in our DFT code, another code. The quickest 26 of 28 steps that were searched afresh in both codes had the same sort of outcome, though in one a search found only a part of the path. Their r²SCAN+rVV10 barriers and other energies differed by a mean 0.018 eV (under 2%), and by at most 0.05 eV but for two reaction energies (0.13 and 0.28 eV), whose searches probably found different products. The other 2 weren't compared.", "In a random 44 steps with a whole barrier, a harder search from another seed moved that by a mean 0.04 eV (3%), and lowered no highest saddle by over 0.05 eV, but in two it found only a barrier 0.3 or 0.5 eV (5 or 48%) higher. Of eight with a partial or stray path, it lowered one by 1.05 eV (75% of those barriers' mean). Of 11 with no barrier, it gave a saddle in one. ", "Energies are electronic ones, extrapolated to no smearing, with no zero-point, thermal or entropy terms and no spin–orbit coupling. They hold for this slab and coverage, and the slab's size wasn't varied for this case."], "doubts": ["Some of these results are doubtful; see the notes after them."], "reacting_bonds": {"mechanism_searched": "The molecule's Cl goes to Al. Its H is drawn towards O, but may end elsewhere.", "site_and_mechanism": "over two bonded atoms", "bonds_to_form": ["Al141–Cl171"], "bonds_to_break": ["Cl171–H172"], "pairs_that_the_search_drew_together": ["O135–H172"], "bonds_free_to_break_or_stay": ["Al141–O135"]}, "outcome": "One saddle was found on the path. The reacting atom loses a halogen on the way, so the path doesn't end in the named product.", "values": [{"quantity": "barrier, for a later part of the step, on a path to another product", "definition": "The energy of the saddle less that of the adsorbed complex. The path itself starts 0.21 eV above the latter, and no barrier between those two was calculated.", "eV": {"r²SCAN+rVV10": 2.13, "HSE06-D3(BJ)": 2.17, "rev-vdW-DF2": 2.13, "RPBE": 2.29}, "agreement": "The slab's 3 methods with dispersion span 0.04 eV, or 2% of r²SCAN+rVV10's value.", "zero_point_term_to_add_eV": {"r²SCAN+rVV10": -0.02}}, {"quantity": "saddle's energy from the gas, for a later part of the step, on a path to another product", "definition": "The energy of the saddle less that of the reactants apart. It's negative where the saddle lies below the gas's level.", "eV": {"r²SCAN+rVV10": 1.83, "HSE06-D3(BJ)": 1.97, "rev-vdW-DF2": 1.85, "RPBE": 2.48}, "agreement": "The slab's 3 methods with dispersion agree on the sign, and span 0.14 eV, or 8% of r²SCAN+rVV10's value. RPBE, without dispersion, has the same sign as r²SCAN+rVV10.", "zero_point_term_to_add_eV": {"r²SCAN+rVV10": 0.03}}, {"quantity": "reverse barrier, for a part of the step, with further reactions", "definition": "The energy of the saddle less that of the path's end. It isn't that of the equation as written, since other bonds have changed too (in the path's end, Al141–F151 parted).", "eV": {"r²SCAN+rVV10": 3.13, "HSE06-D3(BJ)": 3.12, "rev-vdW-DF2": 2.97, "RPBE": 3.21}, "agreement": "The slab's 3 methods with dispersion span 0.16 eV, or 5% of r²SCAN+rVV10's value.", "zero_point_term_to_add_eV": {"r²SCAN+rVV10": -0.13}}, {"quantity": "largest rise, on a path to another product", "definition": "Each method's own largest rise from one state to a later one, between the reactants and the products, among the states that it calculated. In r²SCAN+rVV10 it's from the adsorbed complex to the saddle.", "eV": {"r²SCAN+rVV10": 2.13, "HSE06-D3(BJ)": 2.17, "rev-vdW-DF2": 2.13, "RPBE": 2.48}, "agreement": "The slab's 3 methods with dispersion span 0.04 eV, or 2% of r²SCAN+rVV10's value.", "zero_point_term_to_add_eV": {"r²SCAN+rVV10": -0.02}}, {"quantity": "adsorption energy"}, {"quantity": "reaction energy, with further reactions", "definition": "The energy of the path's end less that of the reactants apart. It's negative where the step releases energy. The product is the minimum in which this path ends, and may not be the lowest. It isn't that of the equation as written, since other bonds have changed too (in the path's end, Al141–F151 parted).", "eV": {"r²SCAN+rVV10": -1.3, "HSE06-D3(BJ)": -1.16, "rev-vdW-DF2": -1.12, "RPBE": -0.73}, "agreement": "The slab's 3 methods with dispersion agree on the sign, and span 0.18 eV, or 14% of r²SCAN+rVV10's value. RPBE, without dispersion, has the same sign as r²SCAN+rVV10.", "zero_point_term_to_add_eV": {"r²SCAN+rVV10": 0.16}}], "states": {"about": "All of these are r²SCAN+rVV10's, unless a key names another method. An atom's number is its place in the cell, and a bonded neighbour is any atom within about 1.3 times the sum of the covalent radii, which at a saddle can be a mere contact. Energies count from the surface before the step, with any arriving gas far away. An imaginary wavenumber is from DFT's curvature along a direction that the optimiser's model gave, so its size is roughly a lower limit. Stiff vibrations are the harmonic ones above 1300 cm⁻¹, of the atoms around the reacting bonds alone. A slab's gap and edges are those of the whole thin slab at its k-points, surface states and underside included, so they aren't the material's own. Where a molecule has no bound empty level, its LUMO is a state of its box. The dipole is the whole cell's, and is positive where its positive end is on top. Bader's charges are from VASP's smooth valence density, in basins that critic2 found, and in tests lay up to 0.23 e from those of our DFT code (about 6% of Si's, and 10% of H's). ", "in_order": [{"state": "the surface before the step", "is": "a minimum", "lengths_Å": {"Al141–O135": 1.86}, "bonded_neighbours_Å": {"O135": "Al141 1.86, Al121 1.88, Al145 1.91, Al122 2.00", "Al141": "F161 1.63, F151 1.86, F154 2.04, O135 1.86, O134 1.91, O119 2.15"}, "bader_charges_e": {"O135": -1.67, "Al141": 2.53}, "gap_eV": {"r²SCAN+rVV10": 6.23, "HSE06-D3(BJ)": 7.52}, "band_edges_from_the_vacuum_eV": {"r²SCAN+rVV10": {"highest_filled": -11.29, "lowest_empty": -5.06}, "HSE06-D3(BJ)": {"highest_filled": -12.47, "lowest_empty": -4.95}}, "dipole_e_Å": -0.01}, {"state": "the arriving gas", "is": "a molecule of HCl", "lengths_Å": {"Cl171–H172": 1.28}, "stiff_vibrations_per_cm": [2979], "bonded_neighbours_Å": {"Cl171": "H172 1.28", "H172": "Cl171 1.28"}, "bader_charges_e": {"Cl171": -0.3, "H172": 0.3}, "homo_lumo_gap_eV": {"r²SCAN+rVV10": 7.79, "HSE06-D3(BJ)": 8.3}}, {"state": "the adsorbed complex", "is": "a minimum off the path, the lowest that was found with the gas whole, which may lie at another site", "energy_eV": -0.3, "lengths_Å": {"Cl171–H172": 1.41, "Cl171–Al141": 2.34, "H172–F169": 1.47}, "stiff_vibrations_per_cm": [1545], "bonded_neighbours_Å": {"Al141": "O135 1.77, O134 1.95, F151 1.85, F161 1.94, Cl171 2.34", "F169": "Al149 1.71", "Cl171": "H172 1.41, Al141 2.34", "H172": "Cl171 1.41"}, "bader_charges_e": {"Al141": 2.52, "F169": -0.79, "Cl171": -0.5, "H172": 0.53, "sum over the atoms from the gas": 0.03}, "gap_eV": {"r²SCAN+rVV10": 5.89, "HSE06-D3(BJ)": 7.19}, "dipole_e_Å": 1.21, "other_bonds_since_the_reactants": "Al145–F161 and Al145–F163 formed, and O117–Al145, O119–Al141, O135–Al145, Al141–F154, Al145–F158 and Al145–F159 parted"}, {"state": "the path's start", "is": "a minimum", "energy_eV": -0.09, "lengths_Å": {"Al141–Cl171": 2.38, "Cl171–H172": 1.39, "O135–H172": 2.89, "Al141–O135": 1.89}, "other_bonds_since_the_reactants": "Al147–F161 formed, and O113–Al147, O119–Al141 and Al147–F152 parted"}, {"state": "the saddle", "is": "a saddle", "energy_eV": 1.83, "lengths_Å": {"Al141–Cl171": 2.16, "Cl171–H172": 1.49, "O135–H172": 1.41, "Al141–O135": 2.62}, "angles_deg": {"H172–Cl171–Al141": 69, "O135–Al141–Cl171": 73}, "imaginary_wavenumber_per_cm": 725, "stiff_vibrations_per_cm": [1436], "bonded_neighbours_Å": {"O135": "Al145 1.87, Al121 1.89, Al122 2.02", "Al141": "F161 1.76, F154 1.82, F151 1.83, O134 1.89, Cl171 2.16", "Cl171": "H172 1.49, Al141 2.16", "H172": "Cl171 1.49"}, "bader_charges_e": {"O135": -1.56, "Al141": 2.52, "Cl171": -0.49, "H172": 0.46, "sum over the atoms from the gas": -0.04}, "gap_eV": {"r²SCAN+rVV10": 6.09, "HSE06-D3(BJ)": 7.38}, "dipole_e_Å": 0.7, "other_bonds_since_the_reactants": "Al147–F161 formed, and O113–Al147 and O119–Al141 parted"}, {"state": "the path's end", "is": "a minimum", "energy_eV": -1.3, "lengths_Å": {"Al141–Cl171": 2.07, "Cl171–H172": 2.63, "O135–H172": 0.98, "Al141–O135": 3.62}, "stiff_vibrations_per_cm": [3507], "bonded_neighbours_Å": {"O135": "H172 0.98, Al121 1.91, Al145 1.92, Al122 2.03", "Al141": "F161 1.72, F154 1.92, O134 1.75, Cl171 2.07", "Cl171": "Al141 2.07", "H172": "O135 0.98"}, "bader_charges_e": {"O135": -1.52, "Al141": 2.48, "Cl171": -0.75, "H172": 0.68, "sum over the atoms from the gas": -0.07}, "gap_eV": {"r²SCAN+rVV10": 6.05, "HSE06-D3(BJ)": 6.99}, "dipole_e_Å": 1.01, "other_bonds_since_the_reactants": "Al147–F161, Al147–F162, Al147–F163 and Al147–F164 formed, and O113–Al147, O119–Al141, O134–Al147, O137–Al147, Al141–F151 and Al147–F160 parted"}]}, "structures": {"about": "Positions in Å of the reacting groups and the atoms that hold them, with the vacuum along +z. The minima and saddles are r²SCAN+rVV10's. The slab is periodic in its plane, so two bonded atoms may be printed a cell apart.", "the path's start": "Al121 0.38 5.77 14.65; Al122 1.24 2.35 14.64; O134 -0.24 1.62 15.42; O135 0.55 4.05 15.56; Al141 -0.75 3.19 16.62; Al145 2.31 4.38 16.14; F151 -2.02 4.49 16.33; F154 -2.50 2.05 16.41; F161 -0.34 1.84 17.71; Cl171 -0.51 4.41 18.64; H172 0.86 4.53 18.40", "the saddle": "Al121 0.43 5.80 14.66; Al122 1.18 2.42 14.77; O134 -0.30 1.67 15.67; O135 0.64 4.17 15.62; Al141 -1.17 2.80 16.91; Al145 2.41 4.47 16.14; F151 -2.05 4.31 16.37; F154 -2.69 1.96 16.37; F161 -1.05 1.37 17.93; Cl171 -0.19 4.07 18.35; H172 0.32 4.32 16.98", "the path's end": "Al121 0.38 5.78 14.59; Al122 1.19 2.29 14.71; O134 -0.21 1.48 15.48; O135 0.59 4.09 15.45; Al141 -0.70 1.15 17.13; Al145 2.34 4.39 16.19; F151 -2.03 4.85 16.43; F154 -2.45 1.68 16.53; F161 -0.59 -0.40 17.87; Cl171 -0.27 2.68 18.45; H172 -0.08 3.94 16.15"}, "notes_on_the_results": {"doubts": ["By the path's end, Al141–F151 parted too. The search didn't ask for that, and the energies include it.", "Another proposed path, which might be lower, came to nothing in DFT. It reacted in another way first.", "On this path Al141 moves by 2.2 Å and parts from F151, O135 and O119, so the values include pulling it from its site. The molecule may split more easily in another way.", "By the path's start F161 has already moved by over 1 Å, with Al147–F161 formed, and O113–Al147 parted. No saddle was located for that, and one may lie higher."]}, "run_times": ["search for the step's paths with the learned potential PET-MAD and D3(BJ), 2 runs (172 atoms): 7,790 to 11,233 s each on 16 vCPUs (AMD EPYC).", "starts for a second search with the learned potential PET-MAD and D3(BJ) (172 atoms): 605 s on 8 vCPUs (AMD EPYC).", "searches for saddles and their ends with a learned potential, and not DFT (172 atoms): 109 s on one shared H100.", "single points on a second search's paths with the learned potential PET-MAD and D3(BJ) (172 atoms): 139 s on 4 vCPUs (AMD EPYC).", "r²SCAN+rVV10 relaxation in VASP, with the learned potential PET-MAD choosing the steps, 5 runs (170 to 172 atoms): 336 to 1,780 s each on 32 vCPUs (AMD EPYC, Intel Xeon).", "r²SCAN+rVV10 single point in VASP, after a rough start in RPBE, 8 runs (170 to 172 atoms): 213 to 581 s each on 32 vCPUs (AMD EPYC, Intel Xeon).", "r²SCAN+rVV10 relaxation of a molecule in VASP, with the learned potential PET-MAD choosing the steps (2 atoms): 57 s on 8 vCPUs (AMD EPYC).", "r²SCAN+rVV10 single point of a molecule in VASP, after a rough start in RPBE (2 atoms): 91 s on 8 vCPUs (AMD EPYC).", "r²SCAN+rVV10 search for saddles and their ends in VASP, with the learned potential PET-MAD choosing the steps (172 atoms): 8,080 s on 32 vCPUs (AMD EPYC).", "search for the lowest product with the learned potential PET-MAD and D3(BJ) (172 atoms): 675 s on 16 vCPUs (AMD EPYC).", "rev-vdW-DF2 single point of a molecule in VASP, after a rough start in RPBE (2 atoms): 48 s on 8 vCPUs (AMD EPYC).", "RPBE single point of a molecule in VASP, after a rough start in RPBE (2 atoms): 26 s on 8 vCPUs (AMD EPYC).", "HSE06-D3(BJ) single point of a molecule in VASP, after a rough start in RPBE (2 atoms): 37 s on 8 vCPUs (AMD EPYC).", "rev-vdW-DF2 single point in VASP, after a rough start in RPBE, 4 runs (170 to 172 atoms): 250 to 357 s each on 16 vCPUs (AMD EPYC, Intel Xeon).", "RPBE single point in VASP, after a rough start in RPBE, 4 runs (170 to 172 atoms): 148 to 357 s each on 16 vCPUs (AMD EPYC, Intel Xeon).", "HSE06-D3(BJ) single point in VASP, after a rough start in RPBE, 4 runs (170 to 172 atoms): 662 to 1,183 s each on 32 vCPUs (AMD EPYC).", "r²SCAN+rVV10 force constants by finite differences in VASP, 4 runs (170 to 172 atoms): 5,607 to 9,423 s each on 32 vCPUs (AMD EPYC, Intel Xeon).", "r²SCAN+rVV10 force constants by finite differences in VASP (2 atoms): 359 s on 8 vCPUs (AMD EPYC)."]}